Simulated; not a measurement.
{"formula": "Ra2CoMoO6", "space_group": "Fm-3m", "property": "magnetic ordering temperature, exchange couplings and magnons", "method": {"name": "r²SCAN+U (U = 2.3 eV on Co and 2.7 eV on Mo) fit to collinear orders' energies, with a classical Monte Carlo", "program": "The DFT code and UppASD 6.0.2", "known_error": "On oxides and fluorides with a U it was mostly too low, and came within a quarter of the measured ordering temperature for 7 of 9 in our first test but only 1 of 11 in a second, where it gave 0.1 to 2 times the measured one, and it was far too high for a ferromagnetic iodide."}, "notes": ["The couplings are from the energies of collinear orders, with the relaxed crystal held. 10 runs were made, in cells of up to 40 atoms. The k-meshes have 16 to 36 points.", "The Curie–Weiss temperature is much rougher than an ordering temperature, and can have the wrong sign where couplings compete.", "A coupling's neighbours are the number of such pairs that an atom of its first site has, on average.", "With the same couplings, quantum spins S would have mean-field and Curie–Weiss temperatures (S + 1)/S times as large as these classical ones.", "With a U the couplings and magnons may still be too strong. Classical spins order too low, which can hide that in the temperature.", "The values leave out spin–orbit coupling.", "The remaining notes are on the crystal's structure and ground state.", "Nearly all the compounds of Ra from which the hull is built are copies of like elements' compounds, so a missing competing phase is likelier than usual.", "In our tests on oxides, the gap in r²SCAN with a U missed measured ones by 0.5 eV on average, and was about as often too wide as too narrow.", "r²SCAN+U can choose the wrong magnetic order, or give one to a crystal that really has none."], "caution": "Some of these results are doubtful; see the notes after them.", "values": {"neel_temperature_K": 20, "mean_field_temperature_K": 27, "curie_weiss_temperature_K": -30, "model_keeps_the_order": true, "magnon_bandwidth_meV": 5.0, "mean_spins_with_what_they_induce_μB": {"Co": 3.0}, "chief_couplings": [{"pair": "Co–Co", "distance_Å": 5.82, "neighbours": 12, "spins": "half opposed", "J_meV": -0.06}, {"pair": "Co–Co", "distance_Å": 8.23, "neighbours": 6, "spins": "opposed", "J_meV": -1.18}]}, "structure": {"cell": {"a": 8.226}, "sites": [["Ra", "8c", 0.25, 0.25, 0.25], ["Co", "4a", 0, 0, 0], ["Mo", "4b", 0.5, 0.5, 0.5], ["O", "24e", 0.2646, 0, 0]], "relaxed_in": "r²SCAN+U (U = 2.3 eV on Co and 2.7 eV on Mo)", "starting_structure": "a guess, made by putting other elements into another crystal's structure, with its cell estimated from like compounds, by learned potentials and a fit to DFT's volumes"}, "ground_state": {"method": "r²SCAN+U", "program": "dft", "energy_above_hull_meV_per_atom": 0, "magnetic_order": "antiferromagnetic"}, "notes_on_the_results": {"notes": ["They are fitted to E = −Σ J e·e over pairs of unit vectors, so a positive J favours parallel spins. There are 2 couplings, out to 8.2 Å, which take in those of longer bonds. The fit misses the energies by 0.04 meV per spin, where those energies span 7.5 meV per spin.", "All of one atom's couplings add up to: Co +7.11 meV. In such a sum each counts as positive where it favours this order. In the model, parallel spins lie 7.5 meV per spin above this order, with the structure held.", "In the model this order is stable against every small turn, so no spiral, canting or other order lies lower.", "The order's stiffness depends on distant couplings, which stand in for all longer ones, so the Monte Carlo's figure is rough.", "The magnons are from linear spin-wave theory without anisotropy, and long waves travel at 3.6 km/s. But the long waves depend too much on distant couplings for that to be given as a value."]}, "run_times": {"this_property": ["r²SCAN+U single point, 8 runs (spin-polarised): from 21 s (20 atoms, 32 k-points) to 2.1 min (40 atoms, 16 k-points) on 4 vCPUs (AMD EPYC), summing to 9.6 min.", "r²SCAN+U single point, 2 runs (40 atoms, 16 k-points, spin-polarised): 48 to 56 s each on 16 vCPUs (Intel Xeon).", "UppASD, classical Heisenberg Monte Carlo temperature scan with the model's ground state and spin waves (2 spins and 18 couplings per cell, supercells of some thousands of spins): 21 s on 16 vCPUs (AMD EPYC).", "Together these used 72 vCPU-minutes."]}}